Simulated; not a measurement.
{"formula": "Cu4TiS4", "space_group": "I-42m", "property": "elastic stiffness", "method": {"name": "r²SCAN, from the stresses under strains of about 1% with the atoms relaxed, at 0 K", "program": "dft", "known_error": "In our tests of r²SCAN on semiconductors and insulators without moments, the bulk modulus was typically 6% from the measured one (167 crystals), and the shear modulus 4%, mostly too high (57)."}, "notes": ["The constants are the independent ones, in Voigt's notation, with x along a and y in the plane of a and b.", "The first three moduli are a polycrystal's, as Hill's means of Reuss's and Voigt's bounds, and they give the sound speeds and the Debye temperature. The hydrostatic bulk modulus is a single crystal's, in the limit of zero pressure. The minimum conductivity is Cahill's estimate of what vibrations alone would carry in the same solid fully disordered, at high temperature, and isn't the crystal's.", "An elastically stable crystal can still have unstable vibrations.", "The remaining notes are on the crystal's structure and ground state.", "r²SCAN puts Cu's and Ag's filled d levels too high, so such a compound's gap is typically 0.6 to 1.1 eV too narrow, and can close."], "values": {"bulk_modulus_GPa": 83.6, "shear_modulus_GPa": 39.7, "young_modulus_GPa": 103, "poisson_ratio": 0.29, "elastically_stable": true, "elastic_constants_GPa": {"C11": 136, "C12": 55.9, "C13": 62.9, "C33": 117, "C44": 40.4, "C66": 52.2}, "density_g_per_cm3": 4.62, "hydrostatic_bulk_modulus_GPa": 83.5, "bulk_modulus_bounds_GPa": [83.5, 83.7], "shear_modulus_bounds_GPa": [39.0, 40.5], "universal_anisotropy_index": 0.18, "bulk_over_shear_modulus": 2.1, "young_moduli_along_x_y_z_GPa": [97.8, 97.8, 75.4], "linear_compressibilities_along_x_y_z_per_TPa": [3.7, 3.7, 4.59], "longitudinal_sound_speed_km_per_s": 5.44, "transverse_sound_speed_km_per_s": 2.93, "mean_sound_speed_km_per_s": 3.27, "debye_temperature_K": 378, "minimum_lattice_thermal_conductivity_W_per_m_K": 0.94}, "structure": {"cell": {"a": 5.414, "c": 10.552}, "sites": [["Cu", "4c", 0, 0.5, 0], ["Cu", "4e", 0, 0, 0.2585], ["Ti", "2a", 0, 0, 0], ["S", "8i", 0.2442, 0.2442, 0.1253]], "relaxed_in": "r²SCAN", "starting_structure": "a calculated one from the Materials Project"}, "ground_state": {"method": "r²SCAN", "program": "dft", "energy_above_hull_meV_per_atom": 0, "magnetic_order": "none"}, "run_times": {"this_property": ["r²SCAN relaxation in a fixed cell for the elastic constants, 2 runs (9 atoms, 147 k-points, 5 steps): 14 to 17 s each on 16 vCPUs (AMD EPYC).", "r²SCAN relaxation in a fixed cell for the elastic constants, 3 runs (9 atoms, 147 k-points): from 7 s (1 step) to 22 s (5 steps) on 4 vCPUs (AMD EPYC), summing to 51 s.", "Together these used 12 vCPU-minutes."]}}